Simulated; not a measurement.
{"series": "Loss of H from MgHZ as a radical, in the gas", "what_changes": "the ligand Z, which stays", "about": "These values are gathered from the members' own records, and the series may have further members that aren't given here. A pair of members is compared in the methods that have both. The methods disagree on it if two put it in opposite orders, each by more than any stated margin, and it's otherwise too close to tell if one is within that margin. Signs are counted likewise. A percentage is null where the mean size is within the margin. Agreement between methods doesn't show that they're right.", "quantities": [{"quantity": "the reaction's enthalpy at 298 K, in kJ/mol", "methods_and_checks": ["Single points, in Gaussian bases, on PBE0-D3(BJ) structures, with shared vibrational and spin–orbit terms. CCSD(T) is in a triple-zeta basis, with MP2's correction to quadruple zeta. A member may never have been made. The check that follows covers only the members that are marked as within it. On 36 measured main-group bond enthalpies (nearly all to H, halogens or alkyls, and none of them to Ga or In), ωB97M-V is off by a mean of 10 kJ/mol (3.1%), and passes the marks that were set beforehand."], "members": [{"member": "MgCpH (Z = Cp)", "ωB97M-V": 309.3, "PBE0-D3(BJ)": 280.7, "r²SCAN-D4": 285.6, "ωB97M(2)": 289.7, "CCSD(T)": 297.8}, {"member": "MgH2 (Z = H)", "ωB97M-V": 302.2, "PBE0-D3(BJ)": 275.4, "r²SCAN-D4": 280.9, "ωB97M(2)": 291.0, "CCSD(T)": 296.5}, {"member": "MgHCl (Z = Cl)", "ωB97M-V": 299.3, "PBE0-D3(BJ)": 271.8, "r²SCAN-D4": 277.4, "ωB97M(2)": 281.2, "CCSD(T)": 291.6}], "agreement": {"margin": 4.0, "all methods": {"on_each_member's_sign": {"agree": 3, "disagree": 0}, "on_each_pair's_order": {"agree": 1, "disagree": 0, "too_close_to_tell": 2}}, "PBE0-D3(BJ) against ωB97M-V": {"on_each_member's_sign": {"agree": 3, "disagree": 0}, "on_each_pair's_order": {"agree": 2, "disagree": 0, "too_close_to_tell": 1}, "mean_difference": -27.6, "mean_absolute_difference_as_percent_of_the_mean_size": 9.1, "mean_absolute_difference_in_changes_between_members_as_percent_of_their_mean_size": 18.0}, "r²SCAN-D4 against ωB97M-V": {"on_each_member's_sign": {"agree": 3, "disagree": 0}, "on_each_pair's_order": {"agree": 2, "disagree": 0, "too_close_to_tell": 1}, "mean_difference": -22.3, "mean_absolute_difference_as_percent_of_the_mean_size": 7.3, "mean_absolute_difference_in_changes_between_members_as_percent_of_their_mean_size": 24.0}, "ωB97M(2) against ωB97M-V": {"on_each_member's_sign": {"agree": 3, "disagree": 0}, "on_each_pair's_order": {"agree": 1, "disagree": 0, "too_close_to_tell": 2}, "mean_difference": -16.3, "mean_absolute_difference_as_percent_of_the_mean_size": 5.4, "mean_absolute_difference_in_changes_between_members_as_percent_of_their_mean_size": 84.0}, "CCSD(T) against ωB97M-V": {"on_each_member's_sign": {"agree": 3, "disagree": 0}, "on_each_pair's_order": {"agree": 1, "disagree": 0, "too_close_to_tell": 2}, "mean_difference": -8.3, "mean_absolute_difference_as_percent_of_the_mean_size": 2.7, "mean_absolute_difference_in_changes_between_members_as_percent_of_their_mean_size": 58.0}}}, {"quantity": "the length of the bond that breaks, in Å", "methods_and_checks": ["Relaxed in PBE0-D3(BJ), in the DFT code. On 33 measured gas-phase bond lengths, PBE0-D3(BJ) is off by a mean of 0.009 Å (0.5%), and passes the marks that were set beforehand."], "members": [{"member": "MgCpH (Z = Cp)", "PBE0-D3(BJ)": 1.696}, {"member": "MgH2 (Z = H)", "PBE0-D3(BJ)": 1.705}, {"member": "MgHCl (Z = Cl)", "PBE0-D3(BJ)": 1.685}]}]}